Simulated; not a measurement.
{"formula": "NaAlO2", "space_group": "Pna2_1", "property": "surface energy and band edges", "of": {"face": "(1 1 0)", "termination": "NaO, with Na at 0.59 Å beneath it as cut"}, "method": {"name": "r²SCAN on a slab, with HSE06 for the band edges that are marked so", "program": "dft", "known_error": "In our tests on ten faces, ionisation energies were on average 0.4 eV off in HSE06 and 0.8 in r²SCAN, and up to 1.1 and 1.7 too low (MgO), and seven faces' affinities 0.3 and 0.4 eV off on average, and up to 0.9 and 1.2; the surface energy is untested."}, "notes": ["The band edges are the crystal's own, and leave out the face's states in the gap.", "The cut breaks 13.0 Na–O (2.31 to 2.33 Å) and 4.3 Al–O (1.77 Å) bonds per nm², for the two new faces together.", "The slab is bare and stoichiometric. A learned potential (PET-OMat) chose its cut and starting positions, from which r²SCAN relaxed it, with its middle held. A reconstruction may have been missed.", "The remaining notes are on the crystal's structure and ground state.", "The gap in r²SCAN is typically 20 to 30% too narrow, by our tests."], "caution": "Some of these results are doubtful; see the notes after them.", "values": {"surface_energy_J_per_m2": 1.45, "ionisation_energy_eV": 5.85, "electron_affinity_eV": 1.22, "ionisation_energy_hse06_eV": 6.62, "electron_affinity_hse06_eV": 0.94, "gap_at_face_eV": 2.85, "filled_surface_states_above_valence_top_eV": 1.48, "empty_surface_states_below_conduction_bottom_eV": 0.3, "tensile_surface_stress_averaged_over_directions_N_per_m": 0.0, "outer_atoms_move_out_from_slab_middle_A": {"Na": 0.29, "O": 0.05}}, "structure": {"cell": {"a": 5.388, "b": 7.007, "c": 5.202}, "sites": [["Na", "4a", 0.0674, 0.1227, 0], ["Al", "4a", 0.0621, 0.6259, 0.0174], ["O", "4a", 0.0333, 0.5785, 0.3487], ["O", "4a", 0.1229, 0.1728, 0.4454]], "relaxed_in": "r²SCAN", "starting_structure": "a calculated one from the Materials Project", "slab": {"atoms": 80, "thickness_A": 21.4, "surface_cell": {"a": 5.2, "b": 8.84, "gamma": 90.0}}}, "ground_state": {"method": "r²SCAN", "program": "dft", "energy_above_hull_meV_per_atom": 0, "magnetic_order": "none"}, "notes_on_the_results": {"notes": ["The gap at the face isn't converged with thickness: a thinner slab's is at most 2.52 eV."]}, "run_times": {"this_property": ["The learned potential PET-OMat, first guess at the structure, which DFT may not use (16 atoms): 9 s on 4 vCPUs (AMD EPYC).", "The learned potential PET-OMat, screening and relaxations of candidate slabs, 3 runs (at most 128 atoms): from 61 s (1 face) to 11 min (12 faces) on 16 vCPUs, summing to 15 min.", "r²SCAN relaxation in a fixed cell, 2 runs (cell with vacuum, 6 steps): 49 s (32 atoms, 12 k-points) and 50 s (48 atoms, 8 k-points) on 4 vCPUs (Intel Xeon 6975P-C).", "r²SCAN relaxation in a fixed cell, 6 runs (cell with vacuum): from 12 s (32 atoms, 12 k-points, 4 steps) to 36 s (80 atoms, 8 k-points, 7 steps) on 16 vCPUs (Intel Xeon), summing to 2.2 min.", "r²SCAN single point, 12 runs: from 7 s (16 atoms, 60 k-points) to 77 s (48 atoms, 12 k-points, cell with vacuum) on 4 vCPUs, summing to 5.4 min.", "r²SCAN single point, 3 runs (cell with vacuum): from 21 s (48 atoms, 16 k-points) to 28 s (80 atoms, 12 k-points) on 16 vCPUs (Intel Xeon), summing to 70 s.", "r²SCAN single point with band energies, 4 runs (cell with vacuum): from 36 s (48 atoms, 16 k-points, bands at 28 k-points) to 78 s (80 atoms, 12 k-points, bands at 22 k-points) on 16 vCPUs (Intel Xeon), summing to 3.7 min.", "r²SCAN single point with band energies, 2 runs (16 atoms, bands at 1 k-point): 6 s (36 k-points) and 7 s (32 k-points) on 4 vCPUs (Intel Xeon).", "HSE06 single point with band energies (16 atoms, 36 k-points, bands at 1 k-point): 10 s on 16 vCPUs (AMD EPYC).", "HSE06 single point, 4 runs (cell with vacuum): from 24 s (32 atoms, 9 k-points) to 73 s (48 atoms, 6 k-points) on 16 vCPUs (Intel Xeon), summing to 3.2 min.", "Together these used 7.2 vCPU-hours.", "These runs were for 4 cuts of its faces together."]}}